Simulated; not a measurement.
{"formula": "CsMoO2(NO3)3", "space_group": "C2", "property": "electronic permittivity and Born charges", "method": {"name": "HSE06 perturbation theory, with the ions held, on the structure from r²SCAN", "program": "dft", "known_error": "In our tests of HSE06 on 19 crystals without moments, the electronic permittivity was typically 2% from the measured one, and at worst 35% too low."}, "notes": ["The indices and the reflectance, at normal incidence, hold well below the gap and above the vibrations, and the polarisability is by Clausius and Mossotti's relation. A single permittivity is a mean over directions, and the single index and the reflectance follow from the mean electronic permittivity. The principal indices are listed lowest first, and the birefringence is their spread.", "Tensors have x along a and y in the plane of a and b, and a Born tensor is that of the atom at its site's listed position, with a row for each direction of the field. An element's sites are numbered in the structure's order.", "The structure's stability wasn't tested in HSE06.", "The remaining notes are on the crystal's structure and ground state.", "In a wide-gap oxide of Ti, V, Nb, Ta, Mo or W, the gap in r²SCAN is typically 0 to 15% below the measured edge of absorption, by our tests."], "structure": {"cell": {"a": 13.052, "b": 8.397, "c": 10.012, "beta": 114.56}, "sites": [["Cs", "2a", 0, 0, 0], ["Cs", "2b", 0, 0.3918, 0.5], ["Mo", "4c", 0.1951, 0.8877, 0.7113], ["N", "4c", 0.1243, 0.5866, 0.2161], ["N", "4c", 0.1535, 0.0261, 0.4169], ["N", "4c", 0.1765, 0.3521, 0.958], ["O", "4c", 0.0386, 0.6616, 0.1844], ["O", "4c", 0.0938, 0.2954, 0.8605], ["O", "4c", 0.0919, 0.9415, 0.7615], ["O", "4c", 0.115, 0.1327, 0.3281], ["O", "4c", 0.1363, 0.0444, 0.5402], ["O", "4c", 0.1458, 0.4621, 0.2998], ["O", "4c", 0.1543, 0.7141, 0.6192], ["O", "4c", 0.1939, 0.2998, 0.0955], ["O", "4c", 0.1997, 0.6189, 0.1718], ["O", "4c", 0.2029, 0.9084, 0.4047], ["O", "4c", 0.2422, 0.4457, 0.9457]], "relaxed_in": "r²SCAN", "starting_structure": "a calculated one from the Materials Project"}, "values": {"electronic_permittivity": 2.43, "refractive_index": 1.56, "principal_refractive_indices": [1.524, 1.536, 1.612], "birefringence": 0.088, "reflectance_below_the_gap": 0.048, "electronic_polarisability_Å3_per_formula_unit": 19.2, "electronic_permittivity_tensor": [[2.36, 0, -0.02], [0, 2.32, 0], [-0.02, 0, 2.6]], "born_charges_e": [{"site": "Cs1", "mean": 1.46, "tensor": [[1.56, 0, -0.22], [0, 1.37, 0], [-0.1, 0, 1.46]]}, {"site": "Cs2", "mean": 1.42, "tensor": [[1.41, 0, -0.04], [0, 1.49, 0], [-0.04, 0, 1.34]]}, {"site": "Mo", "mean": 4.02, "tensor": [[3.47, 0.37, -0.04], [0.18, 3.64, -0.42], [0.53, -0.76, 4.96]]}, {"site": "N1", "mean": 1.76, "tensor": [[2.56, -0.93, 0.26], [-0.81, 1.73, -0.92], [0.1, -0.96, 0.99]]}, {"site": "N2", "mean": 2.11, "tensor": [[1.27, -0.93, -0.57], [-0.39, 1.96, -1.02], [-1.19, -0.6, 3.09]]}, {"site": "N3", "mean": 2.14, "tensor": [[1.56, 0.91, 0.24], [1.05, 1.16, 0.38], [-0.09, -0.4, 3.7]]}, {"site": "O1", "mean": -0.91, "tensor": [[-1.38, 0.73, -0.34], [0.69, -0.89, 0.31], [-0.28, 0.32, -0.45]]}, {"site": "O2", "mean": -1.0, "tensor": [[-0.76, -0.31, -0.46], [-0.45, -0.61, -0.48], [-0.46, -0.24, -1.64]]}, {"site": "O3", "mean": -0.97, "tensor": [[-1.7, 0.42, 0.44], [0.31, -0.43, 0.07], [0.37, 0.05, -0.76]]}, {"site": "O4", "mean": -1.07, "tensor": [[-0.48, 0.22, -0.06], [0.03, -1.21, 0.77], [0.17, 0.74, -1.5]]}, {"site": "O5", "mean": -1.34, "tensor": [[-0.7, 0.02, 0.5], [-0.12, -0.79, 0.71], [0.75, 0.66, -2.51]]}, {"site": "O6", "mean": -1.08, "tensor": [[-1.23, 0.55, -0.16], [0.37, -1.16, 0.51], [-0.05, 0.52, -0.85]]}, {"site": "O7", "mean": -1.05, "tensor": [[-0.39, -0.14, -0.1], [-0.04, -1.71, -0.57], [-0.06, -0.69, -1.06]]}, {"site": "O8", "mean": -1.44, "tensor": [[-0.55, -0.1, -0.01], [-0.2, -0.54, -0.31], [-0.15, -0.08, -3.22]]}, {"site": "O9", "mean": -0.93, "tensor": [[-1.43, 0.17, 0.12], [0.28, -0.77, 0.24], [0.08, 0.3, -0.58]]}, {"site": "O10", "mean": -0.84, "tensor": [[-0.72, 0.59, 0.19], [0.48, -1.07, 0.01], [0.24, 0.04, -0.74]]}, {"site": "O11", "mean": -0.85, "tensor": [[-1.0, -0.57, 0.12], [-0.63, -0.73, 0.04], [0.12, 0.17, -0.81]]}]}, "ground_state": {"method": "r²SCAN", "program": "dft", "energy_above_hull_meV_per_atom": 0, "magnetic_order": "none"}, "run_times": {"this_property": ["HSE06 single point (32 atoms, 9 k-points): 18 s on 16 vCPUs (AMD EPYC).", "HSE06 DFPT permittivity and Born charges with their ground state (32 atoms, 9 k-points, further k-points of its own for the field's response): 1.7 min on 32 vCPUs (Intel Xeon).", "Together these used 59 vCPU-minutes."]}}